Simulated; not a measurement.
{"formula": "TlCuMn2Cl6", "space_group": "C2/c", "property": "orbital make-up of the electronic states", "method": {"name": "r²SCAN+U+rVV10 (U = 1.7 eV on Mn), with Löwdin's projections of the states", "program": "our DFT code", "known_error": "In our tests on eleven compounds of Cr to Ni, VASP's U, which acts on other orbitals than our DFT code's, gave the d states 1 to 9 points more of the valence edge, in one made the lowest empty state another band's, and moved the d states' centre up by up to 0.4 eV and the anion's p down by up to 0.6 in the five where those were compared, while another choice of orbitals often changes a share by 10 to 60% of itself."}, "notes": ["Our DFT code projects the states on free atoms' orbitals, made orthogonal by Löwdin's method, and our own script averages over energy, so counts and shares are approximate.", "A shell's centre is the mean energy of the middle 80% of its filled states, over all its element's atoms, and its marks are the means around their 10% and 90% points. Its count includes its share of the bonds, so a formally empty shell has one too.", "Energies are from the valence-band top, and states are counted down to −12 eV, or −17 for Tl 6s, Tl 6p and Cl 3p. A shell may have gaps between its marks, so its centre is a mean and needn't be a level. Weight in a distant band can pull a mark far out, and the centre too.", "The U lowers the filled states of the shell that it acts on and raises the empty ones, so these figures depend on its size.", "The shares of the highest filled and the lowest empty state are means over any states that are degenerate with them. Those within 0.3 eV can differ, since a flatter band nearby can outweigh that state.", "The rest of the states lies in shells that aren't named, such as most elements' outer s, or in no orbital, as between the atoms. Most metals' empty p shells aren't projected on, so their neighbours' counts and shares take in part of that weight.", "These states are calculated without spin–orbit coupling, which would split Tl 6p.", "The remaining notes are on the crystal's structure and ground state.", "r²SCAN binds monovalent Cu in halides too weakly against divalent Cu and the metal, by 0.3 to 0.5 eV for each Cu atom in our tests against measurement. So it makes the real CuCl, CuBr and CuI unstable, and halides with less Cu too stable.", "In our tests on five chlorides and bromides, the gap in r²SCAN with a U was up to 1.5 eV too narrow.", "With spin–orbit coupling a gap in r²SCAN+U+rVV10 is usually too narrow, so it needn't be nearer the real one than the gap without.", "r²SCAN+U+rVV10 can choose the wrong magnetic order, or give one to a crystal that really has none."], "caution": "The crystal's structure or ground state is in some doubt; see the notes after the results.", "structure": {"cell": {"a": 13.154, "b": 11.91, "c": 7.29, "beta": 111.28}, "sites": [["Tl", "4e", 0, 0.1622, 0.25], ["Cu", "4e", 0, 0.8287, 0.25], ["Mn", "8f", 0.1848, 0.4338, 0.192], ["Cl", "8f", 0.1222, 0.2728, 0.0001], ["Cl", "8f", 0.122, 0.055, 0.6708], ["Cl", "8f", 0.1294, 0.4094, 0.4712]], "relaxed_in": "r²SCAN+U+rVV10 (U = 1.7 eV on Mn)", "starting_structure": "a calculated one from the Alexandria database"}, "values": {"filled_shells": {"Tl 6s": {"electrons_per_atom": 2.0, "centre_eV": -4.28, "lower_mark_eV": -6.2, "upper_mark_eV": -1.8}, "Tl 6p": {"electrons_per_atom": 0.8, "centre_eV": null, "lower_mark_eV": null, "upper_mark_eV": -2.9}, "Cu 3d": {"electrons_per_atom": 9.8, "centre_eV": -0.44, "lower_mark_eV": -2.5, "upper_mark_eV": -0.1}, "Mn 3d": {"electrons_per_atom": 5.2, "centre_eV": -4.26, "lower_mark_eV": -5.7, "upper_mark_eV": -2.4}, "Cl 3p": {"electrons_per_atom": 5.6, "centre_eV": -3.91, "lower_mark_eV": -5.7, "upper_mark_eV": -2.2}}, "shares_within_0.3_eV_of_the_valence_band_top_percent": {"Cu 3d": 81, "Cl 3p": 15, "Mn 3d": 2, "the rest": 2}, "shares_within_0.3_eV_of_the_conduction_band_bottom_percent": {"Mn 3d": 69, "Tl 6p": 9, "Cl 3p": 3, "the rest": 18}, "shares_of_the_highest_filled_state_percent": {"Cu 3d": 78, "Cl 3p": 17, "Mn 3d": 2, "the rest": 2}, "shares_of_the_lowest_empty_state_percent": {"Mn 3d": 40, "Tl 6p": 23, "Cl 3p": 3, "the rest": 33}}, "ground_state": {"method": "r²SCAN+U+rVV10", "program": "our DFT code", "energy_above_hull_meV_per_atom": 111, "magnetic_order": "antiferromagnetic"}, "notes_on_the_results": {"notes": ["Part of Tl 6p lies far down, among the s bands, which pull its lower mark down to −16.2 eV, and can pull its centre too, which comes out at −6.79 eV, so neither is given as a value.", "The remaining notes are on the crystal's structure and ground state.", "The crystal's relaxation moved far from the starting structure."]}, "run_times": {"this_property": ["Our DFT code, r²SCAN+U+rVV10 single point with density of states (20 atoms, 36 k-points, 392-point k-mesh for the density of states, spin-polarised): 4.7 min on 16 vCPUs (Intel Xeon)."]}}